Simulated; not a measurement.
{"material": "amorphous In₅₆Zn₂₈Al₁₆ oxide", "family": "amorphous oxide semiconductors", "design": {"base": "In", "second": "Al", "second_percent": 16, "third": "Zn", "third_percent": 28, "fourth": null, "fourth_percent": 0}, "nominal_atomic_percent": {"Al": 6.78, "In": 23.73, "O": 57.63, "Zn": 11.86}, "method": "The learned potential PET-MAD-S 1.6 cooled 6 melts of about 98 atoms (starting temperature 3200 to 3500 K) at 71 to 220 K/ps, with its pressure corrected to DFT's, to 45% of their starting temperature, and then to 300 K in a few ps. r²SCAN+rVV10 then relaxed each glass's atoms and volume at 0 K. Springs kept the hot anions from pairing. So fast a quench leaves more disorder than a real glass has, and the composition may really crystallise or unmix. VASP then calculated the cells in r²SCAN+rVV10 at one k-point, without spin. A cell counts as relaxed if no force is over 0.15 eV/Å. A learned potential proposes how the ions follow a strain or a field, and directions in which it slides are pinned. That can leave one cell's modulus a fifth too high. The moduli are Voigt's averages, an upper bound. Neighbours are counted within 1.32 times the cation's usual distance to its three nearest anions, and their means are over the cations. The mean bond length averages each kind of bond's median. The formation energy is from the elements' crystals and molecules, whose runs had their own cutoff and k-meshes, with no correction. The electrons' responses are plain r²SCAN's. ε∞ is from our DFT code, by perturbation theory on a 3×3×3 mesh, with the cells as VASP had relaxed them. The ions' part of κ is VASP's, with Born charges from a finite field at one k-point. The spectrum is VASP's, of independent electrons on a 3×3×3 mesh, with the empty bands raised by HSE06's shift. Tauc's line is fitted where α is 30,000 to 200,000 per cm, and no gap is given where it ends well below the cells' lowest transitions. The index is at 633 nm, from our DFT code's ε∞, with that spectrum's dispersion.", "check_against_measurements": {"summary": "Against measurements on dense films and bulk glasses of oxides and oxynitrides, this method's mean error, and its root-mean-square error in a change, were: density 1% low and 5% (45 cases); Young's modulus 18% low and 21% (29 cases); index 1% high and 3% (34 cases); dielectric constant κ 3% low and 37% (76 cases); Tauc gap 13% low and 23% (31 cases, and 1 with no value). Over amorphous materials of all sorts, they were 1% high and 2% for 50 bond lengths, and 1% high and 13% for 53 coordination numbers. No formation energy or thermal conductivity was compared. Those cases had ε∞ from VASP's finite field at one k-point, so the index and κ with our DFT code's ε∞ haven't been compared with measurements.", "properties": {"density": {"bar": "met", "least_change_taken_as_resolved": "12%"}, "Young's modulus": {"bar": "missed, with an error in a change of 21% (23% among films), against a bar of 11% and 64% for predicting no change", "least_change_taken_as_resolved": "26%"}, "refractive index": {"bar": "missed, with an error in a change of 4.1% among films, against a bar of 3.5% and 19% for predicting no change", "least_change_taken_as_resolved": "7%"}, "dielectric constant κ": {"bar": "missed, with an error in a change of 37% (45% among films), against a bar of 15% and 90% for predicting no change", "least_change_taken_as_resolved": "57%"}, "mean bond length": {"bar": "missed, with an error in a change of 2.7% among films, against a bar of 2% and 22% for predicting no change", "least_change_taken_as_resolved": "4%"}, "mean coordination number": {"bar": "missed, with an error in a change of 13% (15% among films), against a bar of 10% and 69% for predicting no change", "least_change_taken_as_resolved": "17%"}}}, "density_g_per_cm3": {"mean": 6.071, "standard_error": 0.046, "cells": 6}, "youngs_modulus_gpa": {"mean": 104.383, "standard_error": 4.686, "cells": 6}, "refractive_index": {"mean": 2.095, "standard_error": 0.007, "cells": 4}, "static_dielectric_constant": {"mean": 16.861, "standard_error": 0.489, "cells": 4}, "mean_coordination": {"mean": 5.036, "standard_error": 0.038, "cells": 6}, "mean_bond_length_angstrom": {"mean": 2.068, "standard_error": 0.005, "cells": 6}, "formation_energy_ev_per_atom": {"mean": -1.962, "standard_error": 0.009, "cells": 6}, "reuss_lower_bound_on_youngs_modulus_gpa": 93.256, "neighbours": {"Al": {"O": {"number": 4.3, "median_distance_angstrom": 1.781}}, "In": {"O": {"number": 5.564, "median_distance_angstrom": 2.159}}, "O": {"Al": {"number": 0.506, "median_distance_angstrom": 1.781}, "In": {"number": 2.291, "median_distance_angstrom": 2.159}, "Zn": {"number": 0.906, "median_distance_angstrom": 1.999}}, "Zn": {"O": {"number": 4.4, "median_distance_angstrom": 1.999}}}, "notes_on_the_results": {"remarks": ["1 of the 6 melts showed Bragg peaks at first, and ended amorphous only when cooled again, faster.", "HSE06's highest filled and lowest empty levels at Γ, which may be a defect's, lie 2.32, 2.47, 2.53, 2.42 eV apart in the cells. It puts the six levels on each side of the gap 1.17 eV further apart, on average, than r²SCAN does.", "No Tauc gap is given, since the fitted line ends below the cells' lowest transitions.", "The cells' own indices are 2.107, 2.107, 2.088, 2.079, and those cells' mean density is 6.101 g/cm³."]}, "run_times": ["r²SCAN response to a field in our DFT code, 4 runs (97 to 99 atoms): 25 to 29 s each on one H100."]}